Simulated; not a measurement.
{"property": "formation energy and charge levels of a defect in a 2D semiconductor or insulator", "host": "monolayer HfS₂ (1T)", "formula": "HfS2", "defect": "Nb on a site of Hf beside N on a site of S", "symbol": "Nb_Hf–N_S", "series": ["Atoms on a site of Hf, beside N on a site of S, in monolayer HfS₂, with what is put in changing", "Monolayers with Nb on the site of a cation beside N on the site of an anion, with the host changing"], "method": "Plane-wave PAW DFT in our DFT code, on a free-standing monolayer that repeats only in its plane, with no symmetry and no vibrations. r²SCAN+rVV10 made 70 rough relaxations in a cell of 36 sites at one k-point, from different sites, remade bonds, random moves and net spins, and from the lowest neutral shapes among 120 relaxations in a learned potential. The search had no starts from the learned potential PET-MAD. In 3,051 other cases its starts gave a neutral form over 0.1 eV (4% of a typical gap) below the other first starts' in 1.0%, and such a form of another defect in 2.4%. That test covered only neutral states. r²SCAN+rVV10 relaxed the lowest few at each charge in the main cell of 108 sites at Γ, and HSE06, which has no dispersion here, relaxed the lowest few of those, and each charge's shape at the next. r²SCAN+rVV10 also tried HSE06's lowest. rev-vdW-DF2 relaxed only r²SCAN+rVV10's lowest, or failing that HSE06's. Each of these three functionals has its own lattice, which is held. Forces were brought under 0.025 eV/Å. The charges from −2 to +2 were tried. The screened hybrid is a single point on HSE06's structure. It is r²SCAN with a share of exact exchange that follows the sheet's calculated screening, from 10% at short range to 100% at long range. Spin–orbit coupling is only in the values that name it, which are single points with any moment along the normal. Each listed charge's lowest state in the main cell was tested by our DFT code's search for lower electronic states. A charged cell is corrected to a lone defect by our own form of the dielectric-slab correction (after Komsa and others, Phys. Rev. X 4, 031044), with r²SCAN+rVV10's static polarisabilities and the far atoms' potentials.", "lab_check_and_known_error": "This kind missed its lab check for levels, sites and ionisation energies, and passed it for the type of doping. The levels were measured by tunnelling in Mo and W dichalcogenides on substrates, while these sheets are free, and are themselves uncertain by 0.1 to 0.35 eV. With spin–orbit shifts added, HSE06's one-electron levels missed 21 measured depths by 0.30 eV on average (14% of the gap, against a mark of 10%), mostly by being shallower, and ordered 87% of clearly different pairs rightly. Its charge transition levels missed 12 by 0.29 eV (15%), the screened hybrid's by 0.27 (14%), and both ordered only 55% rightly. HSE06 had the measured type of doping in 24 of 26 cases, and the site, shape or spin in 10 of 14, some of them measured on thicker crystals, and two hosts' ionisation energies missed by 3% on average. Before doubtful measurements were set aside those were 25 of 29, 10 of 15 and, for three hosts, 6%. No formation energy was checked against a measurement. In r²SCAN+rVV10, and mostly in Mo and W dichalcogenides, a cell about twice as large moved formation energies and levels by 0.02 eV on average (under 1% of the mean energy or gap), though a shallow carrier's can move by 0.2. In that functional VASP repeated 49 formation energies to 0.02 eV on average (0.7% of their mean size), and 99 levels to under 0.01 eV (0.3% of the gap). In 59 cases from across this kind, a search with three times the starts found an HSE06 state that was over 0.1 eV lower (4% of a typical gap) at 10 of 195 charges, by up to 0.85 eV, though at none in a Mo or W dichalcogenide.", "definitions": "A defect counts as named while its guests stay near their sites and no other atom leaves its own by most of a bond. Other defects of the same atoms, such as swaps, weren't searched in full. Charge transition levels are thermodynamic, between the lowest shapes and spins found at each charge, and include the weakly screened energy of charging a sheet in vacuum. Of the band gaps, only the screened hybrid's and G₀W₀'s have that energy too, so a level just beyond another method's edge (a negative depth) can be inside a free sheet's gap. The screened hybrid's depths can be a few tenths of an eV too large, as its gap is mostly wider than G₀W₀'s and lacks spin–orbit coupling. A substrate or a dielectric would narrow the gap, and make donors and acceptors shallower. A carrier spreads over the cell if its mean weight on the outer half of the atoms is over 60% of that on all. A charge that is only such a carrier isn't counted, and a method that doesn't hold a charge has no value for its levels. A defect that is positive at mid-gap acts as a donor, and one that is negative as an acceptor, while a neutral one may still be a deep trap. There two charges are given where a level lies within 0.1 eV, and a neutral defect's spread carrier counts as given up. The screening length is 2π times the in-plane polarisability. One-electron levels are Kohn–Sham eigenvalues above that method's valence band, aligned by the far atoms with no charge correction. They're among the ten bands on either side of the last filled one, less those that spread over the cell. Without spin or spin–orbit coupling each holds two electrons. HSE06's solid reservoirs have r²SCAN+rVV10's cells, which are scaled to its own minimum unless they hold layers, chains or molecules. In a limit that is rich in one of the host's elements, the monolayer sets the other's, and no further compound is considered. A method in which the monolayer is unstable against its elements has no such limits. Heights count from the bent sheet, and nearest atoms are in Å from the defect's middle, with z along the normal. Moments are Hirshfeld's. A small v is a vacancy.", "notes": ["Nb_Hf–N_S(-2) is counted, in r²SCAN+rVV10 and the runs that start from it, with a net spin of 0 μB.", "Nb_Hf–N_S(-2) has another spin within 0.05 eV in HSE06, so its spin is undecided.", "In HSE06 the level to the charge +1 lies well inside the valence band, and isn't listed.", "In the screened hybrid the charge +2 is stable over less than 0.15 eV, which is within the method's error."], "host_values": {"lattice_constants_Å": {"HSE06": [3.649], "r²SCAN+rVV10": [3.633], "rev-vdW-DF2": [3.629]}, "bonds_in_HSE06_Å": {"Hf–S": [2.55]}, "band_gap_eV": {"HSE06": 2.18, "screened hybrid": 3.05, "r²SCAN+rVV10": 1.63, "rev-vdW-DF2": 1.22, "r²SCAN+rVV10 with spin–orbit coupling": 1.56, "G₀W₀ from r²SCAN, on HSE06's structure": 3.04}, "valence_band_from_the_vacuum_eV": {"HSE06": -7.06, "screened hybrid": -7.5, "r²SCAN+rVV10": -6.71, "rev-vdW-DF2": -6.52, "r²SCAN+rVV10 with spin–orbit coupling": -6.64}, "static_screening_length_in_r²SCAN+rVV10_Å": 101.8, "carriers_trapped_by_the_perfect_sheet": {"about": "In the same cells and methods, the sheet with no defect was searched for a pair of holes or of electrons that traps itself, from joined atoms and broken bonds, and in HSE06 for a single carrier, from a few distortions. A positive depth means that they are lower trapped than in the band, and a negative one that the state is metastable. No barrier to trapping was calculated, and none of this was checked against a measurement.", "states": [{"carriers": "two holes", "structure_in_HSE06": "Of the host's atoms, these have drawn together: S–S from 3.65 to 2.09 Å. Of the host's atoms, these have drawn apart: Hf–S from 2.55 to 3.66 Å (×2). The sheet bends by 0.2 Å across the cell.", "transition": "(+2/0)", "above_the_valence_band_eV": {"HSE06": -0.27, "screened hybrid": 0.06, "r²SCAN+rVV10": -0.7}}]}, "formation_energy_eV_per_formula_unit": {"HSE06": -5.32, "r²SCAN+rVV10": -5.21, "rev-vdW-DF2": -4.72}}, "formation_energy_when_neutral_eV": {"from bcc Nb, N₂ gas, hcp Hf and α-S": {"HSE06": 2.79, "r²SCAN+rVV10": 2.57, "rev-vdW-DF2": 2.35}, "on the two limits": "They are lower bounds, since a guest's own compounds with the host's elements may form first, which can raise them by several eV.", "Hf-rich, with Nb from bcc Nb and N from N₂ gas": {"HSE06": 0.13, "r²SCAN+rVV10": -0.03, "rev-vdW-DF2": -0.01}, "S-rich, with Nb from bcc Nb and N from N₂ gas": {"HSE06": -2.52, "r²SCAN+rVV10": -2.63, "rev-vdW-DF2": -2.37}}, "energy_to_part_it_into_its_two_neutral_defects_eV": {"HSE06": 1.79, "r²SCAN+rVV10": 1.51, "rev-vdW-DF2": 1.28}, "charge_with_the_Fermi_level_at_mid_gap": {"HSE06": "0", "screened hybrid": "0", "r²SCAN+rVV10": "0", "rev-vdW-DF2": "0"}, "charges_stable_within_the_gap": {"HSE06": [0, -1], "screened hybrid": [2, 0, -1]}, "charge_transition_levels": [{"transition": "(+2/0)", "caution": "Some of these results are doubtful; see the notes after them.", "from_the_vacuum_eV": {"HSE06": -7.26, "screened hybrid": -7.35, "r²SCAN+rVV10": -7.35, "rev-vdW-DF2": -7.28, "r²SCAN+rVV10 with spin–orbit coupling": -7.34}, "above_the_valence_band_eV": {"HSE06": -0.2, "screened hybrid": 0.14, "r²SCAN+rVV10": -0.64, "rev-vdW-DF2": -0.76, "r²SCAN+rVV10 with spin–orbit coupling": -0.7}, "below_the_conduction_band_eV": {"HSE06": 2.38, "screened hybrid": 2.91, "r²SCAN+rVV10": 2.26, "rev-vdW-DF2": 1.98, "r²SCAN+rVV10 with spin–orbit coupling": 2.26}, "notes_on_the_results": {"caution": ["In HSE06 and the screened hybrid the perfect sheet's own level for trapped holes is deeper than this one or within 0.2 eV of it, so in this step the defect holds them little better, if at all. In the screened hybrid the two carriers come together (negative U), as no stable state was found at the charge +1."]}}, {"transition": "(0/-1)", "from_the_vacuum_eV": {"HSE06": -5.38, "screened hybrid": -5.42, "r²SCAN+rVV10": -5.33, "rev-vdW-DF2": -5.35, "r²SCAN+rVV10 with spin–orbit coupling": -5.32}, "above_the_valence_band_eV": {"HSE06": 1.68, "screened hybrid": 2.08, "r²SCAN+rVV10": 1.38, "rev-vdW-DF2": 1.17, "r²SCAN+rVV10 with spin–orbit coupling": 1.32}, "below_the_conduction_band_eV": {"HSE06": 0.51, "screened hybrid": 0.98, "r²SCAN+rVV10": 0.24, "rev-vdW-DF2": 0.05, "r²SCAN+rVV10 with spin–orbit coupling": 0.25}}, {"transition": "(-1/-2)", "caution": "Some of these results are doubtful; see the notes after them.", "from_the_vacuum_eV": {"HSE06": -4.25, "screened hybrid": -4.3, "r²SCAN+rVV10": -4.41, "rev-vdW-DF2": -4.72, "r²SCAN+rVV10 with spin–orbit coupling": -4.4}, "above_the_valence_band_eV": {"HSE06": 2.81, "screened hybrid": 3.2, "r²SCAN+rVV10": 2.3, "rev-vdW-DF2": 1.8, "r²SCAN+rVV10 with spin–orbit coupling": 2.24}, "below_the_conduction_band_eV": {"HSE06": -0.62, "screened hybrid": -0.14, "r²SCAN+rVV10": -0.67, "rev-vdW-DF2": -0.57, "r²SCAN+rVV10 with spin–orbit coupling": -0.68}, "notes_on_the_results": {"caution": ["The defect overlaps its images, so this value depends on the cell's size. In r²SCAN+rVV10 it moves by +0.15 eV from Γ to the zone's boundary. At the charge -2, r²SCAN+rVV10 has another shape or spin than HSE06, and rev-vdW-DF2 starts from that. At the charge -2 the carrier is lower when spread over the cell in r²SCAN+rVV10, where a higher state that holds it is counted."]}}], "agreement_of_the_methods": "HSE06, r²SCAN+rVV10 and rev-vdW-DF2 agree on the sign of the formation energy from the elements, and span 0.44 eV, or 16% of the largest. HSE06, screened hybrid, r²SCAN+rVV10 and rev-vdW-DF2 agree on its charge at mid-gap. From the vacuum, the 4 functionals' (+2/0) levels span 0.09 eV, or 4% of HSE06's gap. From the vacuum, the 4 functionals' (0/-1) levels span 0.09 eV, or 4% of HSE06's gap. From the vacuum, the 4 functionals' (-1/-2) levels span 0.47 eV, or 22% of HSE06's gap.", "states": [{"charge": 2, "method": "HSE06", "net_spin_μB": 0, "structure": "One Nb lies 0.19 Å sideways from a site of Hf, with 1 N at 1.91 Å, 5 S at 2.36, 2.39, 2.48, 2.54 and 2.60 Å and 6 Hf at 3.55, 3.59, 3.62, 3.82, 3.97 and 4.03 Å. One N lies 1.39 Å inwards and 1.00 Å sideways from a site of S, with 1 S at 1.77 Å, 1 Nb at 1.91 Å and 1 Hf at 2.13 Å. From it, that site's other neighbours are 1 Hf at 3.36 Å. The two sites are 2.55 Å apart. The sheet bends by 0.2 Å across the cell. The Nb and the N are 1.90 Å apart.", "Bader_charges_e": ["Nb +2.16", "N -1.29"], "one_electron_levels_in_the_gap_eV": {"HSE06": ["1.92: empty, 40% on Nb, 36% on S, 24% on Hf", "2.05: empty, 44% on Hf, 40% on S, 13% on Nb"], "r²SCAN+rVV10 with spin–orbit coupling": ["1.25 (×2): empty", "1.40 (×2): empty"]}, "charge_correction_eV": 1.89, "nearest_atoms": ["Nb -0.32 -1.32 -0.03", "N 0.57 0.36 -0.01", "S 1.53 -0.13 -1.41", "Hf 1.70 2.16 -0.06", "S -2.03 -2.11 1.39", "S -0.22 -3.24 -1.45", "S 1.47 -2.21 1.43", "S -2.03 -0.22 -1.56", "Hf -2.26 2.11 -0.51", "S -0.17 3.05 -1.57", "S 3.35 0.99 1.45", "Hf 3.49 -1.19 0.15", "S -2.08 3.96 1.17", "S -3.77 1.02 1.19", "Hf -2.10 -4.40 -0.01", "Hf 1.60 -4.35 0.05", "Hf -3.94 -1.14 -0.17", "S 1.52 4.13 1.39"]}, {"charge": 0, "method": "HSE06", "net_spin_μB": 0, "structure": "One Nb lies 0.06 Å along the normal and 0.31 Å sideways from a site of Hf, with 1 N at 1.85 Å, 5 S at 2.48 (×2), 2.51 (×2) and 2.81 Å and 6 Hf at 3.28 (×2), 3.65 (×2) and 3.86 (×2) Å. One N lies 0.70 Å inwards and 0.08 Å sideways from a site of S, with 1 Nb at 1.85 Å and 2 Hf at 2.16 Å. The two sites are 2.55 Å apart. The Nb and the N are 1.85 Å apart.", "Bader_charges_e": ["Nb +2.22", "N -1.48"], "one_electron_levels_in_the_gap_eV": {"HSE06": ["1.95: empty, 38% on Nb, 36% on S, 25% on Hf"], "r²SCAN+rVV10 with spin–orbit coupling": ["1.27 (×2): empty"]}, "nearest_atoms": ["Nb 0.00 -0.86 -0.02", "N 0.00 0.86 0.65", "Hf 1.72 1.93 -0.07", "Hf -1.72 1.93 -0.07", "S 1.71 -2.13 1.30", "S -1.71 -2.13 1.31", "S 1.81 -0.17 -1.56", "S -1.81 -0.17 -1.56", "S 0.00 -3.23 -1.54", "S 0.00 3.10 -1.55", "S -3.57 0.93 1.38", "S 3.57 0.93 1.37", "S -1.79 4.03 1.38", "S 1.79 4.03 1.38", "Hf 1.77 -4.29 -0.14", "Hf -1.77 -4.29 -0.14", "Hf -3.63 -1.17 -0.05", "Hf 3.64 -1.17 -0.05"], "next_states_found": [{"higher_by_eV": {"HSE06": 1.44}, "net_spin_μB": 2, "structure": "One Nb lies 0.08 Å along the normal and 0.28 Å sideways from a site of Hf, with 1 N at 1.89 Å, 5 S at 2.55 (×4) and 2.77 Å and 6 Hf at 3.27 (×2), 3.56 (×2) and 3.81 (×2) Å. One N lies 0.71 Å inwards and 0.05 Å sideways from a site of S, with 1 Nb at 1.89 Å and 2 Hf at 2.11 Å. The two sites are 2.55 Å apart. The Nb and the N are 1.89 Å apart."}]}, {"charge": -1, "method": "HSE06", "net_spin_μB": 1, "structure": "One Nb lies 0.07 Å along the normal and 0.28 Å sideways from a site of Hf, with 1 N at 1.89 Å, 5 S at 2.55 (×4) and 2.76 Å and 6 Hf at 3.27 (×2), 3.56 (×2) and 3.81 (×2) Å. One N lies 0.71 Å inwards and 0.05 Å sideways from a site of S, with 1 Nb at 1.89 Å and 2 Hf at 2.11 Å. The two sites are 2.55 Å apart. The Nb and the N are 1.89 Å apart.", "largest_moments_μB": ["Nb 0.71"], "Bader_charges_e": ["Nb +2.00", "N -1.54"], "one_electron_levels_in_the_gap_eV": {"HSE06": ["0.97: up, filled, 53% on Nb, 34% on S, 11% on Hf"], "r²SCAN+rVV10 with spin–orbit coupling": ["0.99: filled"]}, "charge_correction_eV": 0.47, "nearest_atoms": ["Nb 0.00 -0.89 -0.01", "N 0.00 0.89 0.62", "Hf 1.69 1.90 -0.11", "Hf -1.69 1.91 -0.11", "S 1.75 -2.16 1.37", "S -1.75 -2.16 1.37", "S 0.00 -3.23 -1.49", "S 1.85 -0.15 -1.60", "S -1.85 -0.15 -1.60", "S 0.00 3.12 -1.59", "Hf -3.55 -1.16 -0.07", "Hf 3.55 -1.16 -0.07", "S -3.57 0.95 1.35", "Hf 1.77 -4.26 -0.07", "Hf -1.77 -4.26 -0.07", "S 3.57 0.95 1.35", "S -1.79 4.03 1.35", "S 1.80 4.03 1.35"]}, {"charge": -2, "method": "HSE06", "net_spin_μB": 2, "structure": "One Nb lies 0.18 Å sideways from a site of Hf, with 1 N at 2.04 Å, 5 S at 2.58 (×4) and 2.67 Å and 6 Hf at 3.27 (×2), 3.53 (×2) and 3.70 (×2) Å. One N lies 0.70 Å inwards from a site of S, with 2 Hf at 2.02 Å and 1 Nb at 2.04 Å. The two sites are 2.55 Å apart. The Nb and the N are 2.03 Å apart.", "largest_moments_μB": ["Nb 1.16", "Hf 0.07", "Hf 0.07", "S 0.06", "S 0.06", "S 0.06", "S 0.06"], "Bader_charges_e": ["Nb +1.82", "N -1.59"], "one_electron_levels_in_the_gap_eV": {"HSE06": ["1.18: up, filled, 52% on Nb, 33% on S, 14% on Hf", "1.73: up, filled, 40% on Nb, 28% on S, 23% on Hf, 9% on N"], "r²SCAN+rVV10 with spin–orbit coupling": ["1.46 (×2): filled"]}, "charge_correction_eV": 1.89, "nearest_atoms": ["Nb 0.00 -0.96 -0.03", "N 0.00 0.96 0.64", "Hf -1.65 1.86 -0.11", "Hf 1.65 1.86 -0.11", "S 1.77 -2.15 1.42", "S -1.78 -2.15 1.42", "S 0.00 -3.21 -1.48", "S 1.86 -0.14 -1.62", "S -1.86 -0.14 -1.62", "S 0.00 3.12 -1.61", "Hf 3.53 -1.13 -0.06", "Hf -3.53 -1.13 -0.06", "Hf 1.78 -4.21 -0.04", "Hf -1.78 -4.21 -0.04", "S -1.80 4.05 1.33", "S 1.80 4.05 1.33", "S 3.58 0.97 1.35", "S -3.58 0.97 1.35"], "next_states_found": [{"higher_by_eV": {"HSE06": 0.04}, "net_spin_μB": 0, "structure": "One Nb lies 0.08 Å along the normal and 0.27 Å sideways from a site of Hf, with 1 N at 1.90 Å, 5 S at 2.56 (×3), 2.58 and 2.76 Å and 6 Hf at 3.25 (×2), 3.46 (×2) and 3.79 (×2) Å. One N lies 0.68 Å inwards and 0.05 Å sideways from a site of S, with 1 Nb at 1.90 Å and 2 Hf at 2.09 Å. The two sites are 2.55 Å apart. The Nb and the N are 1.89 Å apart."}]}], "run_times": ["r²SCAN+rVV10 single point in our DFT code (36 atoms): 14 s on 4 vCPUs (AMD EPYC).", "r²SCAN+rVV10 rough relaxations of the search, up to eight in turn, in our DFT code, 14 runs (36 atoms): 103 to 1,308 s each on 4 vCPUs (AMD EPYC 9755).", "relaxations with a learned potential, and not DFT (36 atoms): 7 s on one shared H100.", "r²SCAN+rVV10 single point in our DFT code, 6 runs (108 atoms): 45 to 315 s each on 16 vCPUs (AMD EPYC, AMD EPYC 9755).", "r²SCAN+rVV10 relaxation in our DFT code, 7 runs (108 atoms): 174 to 500 s each on 16 vCPUs (AMD EPYC 9755).", "HSE06 single point in our DFT code (108 atoms): 14 s on one H200.", "HSE06 relaxation in our DFT code, 8 runs (108 atoms): 19 to 65 s each on one H100.", "HSE06 search for a lower electronic state in our DFT code, 5 runs (108 atoms): 57 to 141 s each on one H100.", "r²SCAN+rVV10 search for a lower electronic state in our DFT code, 4 runs (108 atoms): 543 to 2,197 s each on 16 vCPUs (AMD EPYC 9755).", "screened hybrid single point in our DFT code (108 atoms): 819 s on 16 vCPUs (AMD EPYC).", "screened hybrid single point with a search for a lower electronic state in our DFT code, 4 runs (108 atoms): 61 to 232 s each on one H100.", "rev-vdW-DF2 single point in our DFT code (108 atoms): 36 s on 16 vCPUs (AMD EPYC).", "rev-vdW-DF2 relaxation with a search for a lower electronic state in our DFT code, 4 runs (108 atoms): 211 to 505 s each on 16 vCPUs (AMD EPYC 9755, Intel Xeon Platinum 8375C).", "r²SCAN+rVV10 spin–orbit single point in our DFT code (108 atoms): 107 s on 32 vCPUs (AMD EPYC).", "r²SCAN+rVV10 spin–orbit single point with a search for a lower electronic state in our DFT code, 4 runs (108 atoms): 26 to 58 s each on one H100."]}